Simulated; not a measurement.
{"reaction": "AlH2(OEt) → AlH(OEt) + H", "what": "Loss of H from ethoxodihydridoaluminium as a radical, in the gas", "ligands": {"OEt": "ethoxo"}, "about": "Each species is calculated as one uncharged molecule in vacuum, in its lowest form found, whatever its form in a real solid, liquid or vapour. Molecules are chosen to fill series, and some have never been made.", "series": ["Loss of H from MH2(OEt) as a radical, in the gas", "Loss of X from Al(OEt)X2 as a radical, in the gas", "Loss of H from AlH2Z as a radical, in the gas"], "method": {"program": "The DFT code, in Gaussian basis sets, with all electrons and scalar relativity (X2C).", "structures": "Shapes, conformers and spins were searched with the learned potential OrbMol-v2. The lowest few of each spin were then relaxed in PBE0-D3(BJ), which also gave the harmonic vibrations. That used x2c-TZVPPall on C and H, and the energies' basis on other atoms.", "energies": "Single points on those structures, each with a search for lower electronic states, in x2c-TZVPPall (quadruple zeta from K on) with added diffuse functions, and with no counterpoise correction. Open shells are unrestricted, and so is a singlet where that lowers it. Each species has the spin that is lowest in ωB97M-V, which is the main method. ωB97M(2) is a double hybrid.", "CCSD(T)": "On restricted Hartree–Fock orbitals, in x2c-TZVPPall, plus MP2's change on going to x2c-QZVPPall with added diffuse functions. Hf to Hg instead have cc-pwCVTZ-PP and cc-pwCVQZ-PP, with core potentials. The valence is correlated, with any shells just under it, and the rest is frozen. It isn't extrapolated to a complete basis.", "thermal_terms": "An ideal gas at 1 bar, of rigid rotors with PBE0-D3(BJ)'s unscaled harmonic vibrations. The entropy of modes under about 100 cm⁻¹ is damped by Grimme's formula. Only one conformer counts, so entropies and free energies of floppy molecules are rough. All the methods share these terms, and the spin–orbit shift.", "charges_and_bond_orders": "Intrinsic charges and spin populations come from the DFT code's own form of intrinsic atomic orbitals, and bond orders are Wiberg–Mayer indices in similar orbitals.", "spin_orbit_coupling": "Only degenerate radicals' first-order lowering is counted, from their PBE0 orbitals, or for a free atom from the DFT code's built-in PBE atom."}, "check_against_measurements": "This reaction counts as unchecked, as the check had too few cases like it. On 36 measured main-group bond enthalpies (nearly all to H, halogens or alkyls, and none of them to Ga or In), ωB97M-V is off by a mean of 10 kJ/mol (3.1%), and passes the marks that were set beforehand.", "check_of_the_search": "Of 139 random reactions that were searched again, with 2.5 times the effort and other random starts, 0 of 263 species and 2 of 32 saddles came out over 4 kJ/mol lower. The largest fall in a barrier was 41 kJ/mol (13%). The reaction enthalpies moved by a mean of 0.1 kJ/mol (0.04%). That leaves out 1 whose repeat hadn't ended.", "products_less_reactants": {"enthalpy_at_298_K_kJ_per_mol": {"ωB97M-V": 360.1, "PBE0-D3(BJ)": 332.6, "r²SCAN-D4": 335.9, "ωB97M(2)": 355.6, "CCSD(T)": 355.6}, "agreement": "The 5 values agree on its sign. They span 28 kJ/mol, or 8% of ωB97M-V's.", "its_parts_kJ_per_mol": {"ωB97M-V electronic energy": 375.2, "spin–orbit shift": 0.0, "PBE0-D3(BJ) zero-point energy": -20.6, "heating to 298 K": 5.5}, "PBE0-D3(BJ)_entropy_at_298_K_J_per_mol_K": 117, "ωB97M-V_Gibbs_energy_at_1_bar_kJ_per_mol": {"298 K": 325, "500 K": 301, "700 K": 276}, "D3(BJ)_dispersion's_part_of_PBE0's_value_kJ_per_mol": 0.4}, "the_broken_bond_in_PBE0-D3(BJ)": {"ligand": "H", "distances_Å": {"Al–H": 1.584}, "bond_order": 0.89, "relaxed_force_constant_N_per_m": 211, "ligand's_intrinsic_charge_e": -0.25, "ligand's_Bader_charge_e": -0.74, "electronic_energy_to_part_the_unrelaxed_fragments_kJ_per_mol": 348, "their_relaxation_afterwards_kJ_per_mol": {"the rest": -1, "the ligand": 0}}, "ceilings_on_the_rate": {"method": "A rough ceiling, as no path was searched: the equilibrium constant, times the rate at which the two products would rejoin if every collision of hard spheres 5 Å across did so, and at most kT/h. A barrier to rejoining, a change of spin or the need to line up makes the real rate lower, perhaps by powers of ten. It's the forward rate alone, in the high-pressure limit, so a small molecule at a reactor's pressure can be far slower, and a surface far faster. The rates aren't checked against measurements, and an error of 10 kJ/mol changes one 8-fold at 300 °C. The methods share their entropies, whose error can be tenfold too, and isn't in the spread.", "200 °C": {"log10_of_the_rate_per_s": {"ωB97M-V": -23.0, "PBE0-D3(BJ)": -20.0, "r²SCAN-D4": -20.3, "ωB97M(2)": -22.5, "CCSD(T)": -22.5}, "spread_across_methods_in_powers_of_ten": 3.0, "in_ωB97M-V": {"set_by": "the products' parting", "ΔH_kJ_per_mol": 362, "log10_of_the_prefactor_of_exp(−ΔH/RT)_per_s": 17.0}}, "300 °C": {"log10_of_the_rate_per_s": {"ωB97M-V": -16.1, "PBE0-D3(BJ)": -13.6, "r²SCAN-D4": -13.9, "ωB97M(2)": -15.7, "CCSD(T)": -15.7}, "spread_across_methods_in_powers_of_ten": 2.5, "in_ωB97M-V": {"set_by": "the products' parting", "ΔH_kJ_per_mol": 363, "log10_of_the_prefactor_of_exp(−ΔH/RT)_per_s": 17.0}}, "400 °C": {"log10_of_the_rate_per_s": {"ωB97M-V": -11.2, "PBE0-D3(BJ)": -9.1, "r²SCAN-D4": -9.3, "ωB97M(2)": -10.8, "CCSD(T)": -10.8}, "spread_across_methods_in_powers_of_ten": 2.1, "in_ωB97M-V": {"set_by": "the products' parting", "ΔH_kJ_per_mol": 363, "log10_of_the_prefactor_of_exp(−ΔH/RT)_per_s": 17.0}}}, "species": [{"species": "AlH2(OEt)", "name": "ethoxodihydridoaluminium", "formula": "C2H7AlO", "spin": "singlet", "starts_relaxed": {"by the learned potential": 32, "by DFT, until clearly higher": 2}, "in_PBE0-D3(BJ)": {"bonds_to_the_centre": [{"ligand": "H", "count": 2, "distances_Å": {"Al–H": 1.584}, "bond_order": 0.89, "relaxed_force_constant_N_per_m": 211, "ligand's_intrinsic_charge_e": -0.25}, {"ligand": "OEt", "count": 1, "distances_Å": {"Al–O": 1.687}, "bond_order": 0.84, "relaxed_force_constant_N_per_m": 406, "ligand's_intrinsic_charge_e": -0.48}], "angles_degrees": {"H–Al–H": [125], "H–Al–O": [116, 119]}, "centre's_charge_e": {"intrinsic": 0.97, "Bader": 2.31}, "dipole_moment_D": 0.91, "highest_filled_level_eV": -8.04, "orbital_gap_eV": 6.99, "zero_point_energy_kJ_per_mol": 219.9, "entropy_at_298_K_J_per_mol_K": 329, "strongest_harmonic_infrared_bands_[cm⁻¹,km/mol]": [[610, 222], [780, 263], [1200, 204], [1921, 146], [1958, 184]], "atoms_Å": "Al 0.000 0.000 0.000; H -0.063 0.117 1.578; H -1.121 -0.637 -0.905; C 3.749 0.368 -0.687; C 2.540 1.209 -0.346; O 1.360 0.599 -0.799; H 4.667 0.870 -0.373; H 3.799 0.194 -1.763; H 3.701 -0.601 -0.186; H 2.626 2.192 -0.824; H 2.501 1.384 0.739"}}, {"species": "AlH(OEt)", "name": "ethoxohydridoaluminium", "formula": "C2H6AlO", "spin": "doublet", "⟨S²⟩_in_ωB97M-V": 0.752, "starts_relaxed": {"by the learned potential": 32, "by DFT, until clearly higher": 3}, "in_PBE0-D3(BJ)": {"bonds_to_the_centre": [{"ligand": "H", "count": 1, "distances_Å": {"Al–H": 1.604}, "bond_order": 0.92, "relaxed_force_constant_N_per_m": 184, "ligand's_intrinsic_charge_e": -0.21}, {"ligand": "OEt", "count": 1, "distances_Å": {"Al–O": 1.689}, "bond_order": 0.89, "relaxed_force_constant_N_per_m": 382, "ligand's_intrinsic_charge_e": -0.47}], "angles_degrees": {"H–Al–O": [114]}, "centre's_charge_e": {"intrinsic": 0.69, "Bader": 1.53}, "centre's_intrinsic_spin_population": 0.81, "dipole_moment_D": 1.17, "highest_filled_level_eV": -5.55, "orbital_gap_eV": 3.36, "zero_point_energy_kJ_per_mol": 199.2, "entropy_at_298_K_J_per_mol_K": 331, "strongest_harmonic_infrared_bands_[cm⁻¹,km/mol]": [[565, 82], [693, 66], [1205, 280], [1796, 200], [3001, 65]], "atoms_Å": "Al 0.000 0.000 0.000; H -1.164 -0.448 -1.009; C 1.458 3.549 0.237; C 1.936 2.147 -0.067; O 0.881 1.344 -0.521; H 0.719 3.540 1.041; H 2.294 4.180 0.547; H 0.997 3.994 -0.646; H 2.403 1.711 0.825; H 2.704 2.178 -0.848"}}, {"species": "H", "name": "hydrogen atom", "formula": "H", "smiles": "[H]", "spin": "doublet", "⟨S²⟩_in_ωB97M-V": 0.75}], "run_times": ["search over shapes, conformers and spins, with the learned potential OrbMol-v2, 2 runs (10 to 11 atoms): 55 to 68 s each on 4 vCPUs (AMD EPYC).", "PBE0-D3(BJ) relaxations and vibrations, in the DFT code, 3 runs (1 to 11 atoms): 4 to 146 s each on 4 vCPUs (AMD EPYC, Intel Xeon).", "single points in four functionals, with PBE0's charges and bond orders, in the DFT code, 3 runs (1 to 11 atoms): 7 to 62 s each on 4 vCPUs (AMD EPYC, Intel Xeon).", "CCSD(T) in a triple-zeta basis, and MP2 in a quadruple-zeta one, in the DFT code, 2 runs (10 to 11 atoms): 26 to 74 s each on 8 vCPUs (AMD EPYC).", "CCSD(T) in a triple-zeta basis, and MP2 in a quadruple-zeta one, in the DFT code (1 atoms): 2 s on 4 vCPUs (AMD EPYC).", "PBE0-D3(BJ) single points of the two unrelaxed fragments, in the DFT code (10 atoms): 6 s on 4 vCPUs (AMD EPYC)."]}